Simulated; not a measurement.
{"formula": "K3CuMg2Cl9", "space_group": "C2/m", "property": "band gap", "method": {"name": "HSE06, without phonons or spin–orbit coupling", "program": "dft", "known_error": "In our tests on 44 magnetic insulators of 3d metals, HSE06 missed the measured gap, mostly an edge of absorption, by 0.7 eV on average, and was usually too wide."}, "notes": ["Whether the gap is direct is judged in the zone of the magnetic cell, which is twice as large as the crystal's primitive cell and folds its bands.", "The remaining notes are on the crystal's structure and ground state.", "r²SCAN can choose the wrong magnetic order, or give one to a crystal that really has none."], "caution": "The crystal's structure or ground state is in some doubt; see the notes after the results.", "structure": {"cell": {"a": 12.06, "b": 7.009, "c": 8.523, "beta": 92.12}, "sites": [["K", "2a", 0, 0, 0], ["K", "4i", 0.3412, 0, 0.3269], ["Cu", "2c", 0, 0, 0.5], ["Mg", "4i", 0.3298, 0, 0.8279], ["Cl", "2b", 0, 0.5, 0], ["Cl", "4e", 0.25, 0.25, 0], ["Cl", "4i", 0.1337, 0, 0.6909], ["Cl", "8j", 0.1059, 0.2528, 0.3511]], "relaxed_in": "r²SCAN", "starting_structure": "a calculated one from the Alexandria database"}, "values": {"band_gap_eV": 2.35, "gap_type": "indirect, but nearly direct", "least_direct_gap_eV": 2.38, "sizes_of_the_largest_moments_within_atomic_spheres_μB": {"Cu": 0.71}}, "ground_state": {"method": "r²SCAN", "program": "dft", "energy_above_hull_meV_per_atom": 45, "band_gap_eV": 0.59, "magnetic_order": "antiferromagnetic"}, "notes_on_the_results": {"notes": ["The remaining notes are on the crystal's structure and ground state.", "The crystal's relaxation began in space group P-3m1 with 15 atoms in the primitive cell, and didn't keep that symmetry.", "Against the structure on which the magnetic orders were first compared, the lowest one's relaxation strains the crystal by up to 2.1% and shifts atoms by up to 0.45 Å."]}, "run_times": {"this_property": ["HSE06 single point with band energies (30 atoms, 12 k-points, bands at 6 k-points, spin-polarised): 69 s on 32 vCPUs (Intel Xeon)."]}}